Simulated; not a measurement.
{"formula": "CaIr2B2", "space_group": "Fddd", "property": "Seebeck coefficient against doping and temperature", "of": {"carriers": "holes"}, "method": {"name": "Boltzmann equation at a constant relaxation time, on r²SCAN's bands with spin–orbit coupling", "program": "The DFT code and BoltzTraP2 26.3.1", "known_error": "In our tests on six undoped semimetals at 300 K, it had the wrong sign in four, and missed the measured coefficients by 9 to 177 μV/K. In later tests with the DFT code on ScAs and WSi₂, whose bands overlap by over 1 eV, it had the right signs, and missed their small coefficients by up to 7 μV/K. Our only test on a doped crystal whose bands overlap by over 0.1 eV in r²SCAN was Cu₃SbSe₄, which is really a semiconductor, and there it missed measured coefficients by up to 340 μV/K."}, "notes": ["Each mass is that of one parabolic band with as many holes and the same conductivity or Seebeck coefficient. Those are of the holes alone, and count the undoped crystal's own among them.", "The values without an axis are for grains of all orientations side by side.", "While one sign of carrier conducts, the coefficient depends on how the relaxation time changes with energy, and not on its length. The second set of values has scattering in proportion to the density of states, which in doped crystals missed measurements by more, nearly always falling short, and sometimes had the wrong sign. Among undoped semimetals it had the measured sign in CoSi, NbP, NbAs, TaAs and ScAs, but on r²SCAN's bands not in Fe₂VAl.", "Doping only moves the Fermi level in the static crystal's bands, which is crude at 10²¹ per cm³. Phonon drag and polarons are left out, and whether the crystal can be so doped or so heated isn't calculated."], "caution": "Some of these results are doubtful; see the notes after them.", "values": {"net_doping_per_cm3": [1e+18, 1e+19, 1e+20, 1e+21], "seebeck_coefficient_microvolt_per_K": {"300 K": [11, 11, 11, 16], "600 K": [23, 23, 24, 29], "900 K": [30, 30, 31, 37]}, "seebeck_coefficient_with_scattering_by_density_of_states_microvolt_per_K": {"300 K": [2, 2, 2, 3], "600 K": [7, 7, 7, 12], "900 K": [13, 13, 14, 20]}, "seebeck_coefficient_by_axis_microvolt_per_K": {"a": {"300 K": [-10, -10, -10, -9], "600 K": [-19, -19, -19, -17], "900 K": [-30, -30, -29, -26]}, "b": {"300 K": [11, 11, 11, 15], "600 K": [24, 24, 24, 27], "900 K": [34, 34, 34, 36]}, "c": {"300 K": [37, 37, 37, 36], "600 K": [70, 70, 70, 64], "900 K": [88, 88, 88, 81]}}, "conductivity_over_relaxation_time_1e18_per_ohm_m_s": {"300 K": [110, 110, 110, 130], "600 K": [120, 120, 120, 140], "900 K": [120, 120, 120, 140]}, "conductivity_over_relaxation_time_by_axis_1e18_per_ohm_m_s": {"a": {"300 K": [90, 90, 89, 80], "600 K": [91, 91, 90, 81], "900 K": [93, 93, 92, 83]}, "b": {"300 K": [180, 180, 180, 200], "600 K": [180, 180, 180, 210], "900 K": [180, 180, 180, 210]}, "c": {"300 K": [73, 73, 77, 120], "600 K": [77, 78, 81, 120], "900 K": [84, 84, 87, 120]}}, "undoped_seebeck_coefficient_microvolt_per_K": {"300 K": 11, "600 K": 23, "900 K": 30}, "undoped_seebeck_coefficient_with_scattering_by_density_of_states_microvolt_per_K": {"300 K": 2, "600 K": 7, "900 K": 13}, "undoped_seebeck_coefficient_by_axis_microvolt_per_K": {"a": {"300 K": -10, "600 K": -19, "900 K": -30}, "b": {"300 K": 11, "600 K": 24, "900 K": 34}, "c": {"300 K": 37, "600 K": 70, "900 K": 88}}, "undoped_conductivity_over_relaxation_time_1e18_per_ohm_m_s": {"300 K": 110, "600 K": 120, "900 K": 120}, "undoped_conductivity_over_relaxation_time_by_axis_1e18_per_ohm_m_s": {"a": {"300 K": 90, "600 K": 91, "900 K": 93}, "b": {"300 K": 180, "600 K": 180, "900 K": 180}, "c": {"300 K": 73, "600 K": 77, "900 K": 84}}, "undoped_carriers_of_each_sign_per_cm3": {"300 K": 9.7e+20, "600 K": 1e+21, "900 K": 1.1e+21}, "fermi_level_below_the_valence_band_top_eV": {"300 K": [0.23, 0.23, 0.23, 0.32], "600 K": [0.22, 0.22, 0.23, 0.31], "900 K": [0.22, 0.22, 0.23, 0.31]}, "conductivity_mass_in_electron_masses": {"300 K": [0.46, 0.46, 0.46, 0.47], "600 K": [0.47, 0.47, 0.47, 0.48], "900 K": [0.48, 0.48, 0.48, 0.49]}, "seebeck_mass_in_electron_masses": {"300 K": [1.4, 1.4, 1.4, 1.6], "600 K": [1.5, 1.5, 1.5, 1.5], "900 K": [1.5, 1.5, 1.5, 1.4]}, "highest_power_factor_over_relaxation_time_1e10_W_per_m_K2_s": {"300 K": 3.5, "600 K": 11, "900 K": 19}, "doping_at_that_power_factor_per_cm3": {"300 K": 1e+21, "600 K": 1e+21, "900 K": 1e+21}, "seebeck_coefficient_at_that_power_factor_microvolt_per_K": {"300 K": 16, "600 K": 29, "900 K": 37}, "overlap_of_these_bands_eV": 0.62}, "structure": {"origin_choice": 2, "cell": {"a": 5.949, "b": 9.244, "c": 10.654}, "sites": [["Ca", "8a", 0.125, 0.125, 0.125], ["Ir", "16g", 0.125, 0.125, 0.4947], ["B", "16f", 0.125, 0.4473, 0.125]], "relaxed_in": "r²SCAN", "starting_structure": "a measured one from the Crystallography Open Database"}, "ground_state": {"method": "r²SCAN", "program": "dft", "energy_above_hull_meV_per_atom": 0, "magnetic_order": "none"}, "notes_on_the_results": {"notes": ["The undoped crystal's own electrons and holes change the coefficient by 10 μV/K or more up to 10²¹ per cm³ at 300 K, up to 10²¹ at 600 K and up to 10²¹ at 900 K, and the second set's often at heavier doping and lower temperature too. Those values hang on the overlap, and on giving electrons and holes the same relaxation time. r²SCAN can close a real gap. HSE06 gives these bands no gap.", "The bands have an overlap of 0.62 eV, against an overlap of 0.75 eV without spin–orbit coupling. A narrow gap or an overlap can change much with the method, and these results with it.", "Within 0.3 eV of their top, the valence bands have maxima at a point near k = (0.1, 0.52, 0.17) (4 valleys). Here k is in the reciprocal axes of the conventional cell. Valleys with a barrier of under 15 meV between them count as one.", "BoltzTraP2 interpolated the bands from 836 k-points that symmetry leaves distinct, and misses further points in and around the overlap by about 4 meV.", "If the real crystal has a gap, even HSE06 may leave it too narrow or closed, since the structure was relaxed without one, which can move the bonds that set it.", "The undoped values hang on the overlap, and the coefficient above all on the assumption that electrons and holes have the same relaxation time.", "The highest power factor is sought among the dopings of 10¹⁷ to 10²¹ per cm³ that give the coefficient the carriers' own sign, and leave the Fermi level within 0.5 eV of the overlap. At 300, 600 and 900 K it is still rising at one of those limits. At 300, 600 and 900 K its coefficient is under 100 μV/K in size, so the carriers' own conduction of heat would leave a poor thermoelectric."]}, "run_times": {"this_property": ["r²SCAN+SOC single point with band energies, 4 runs (10 atoms, 360 k-points): from 20 s (bands at 57 k-points) to 56 s (bands at 266 k-points) on 16 vCPUs (AMD EPYC), summing to 2.9 min.", "BoltzTraP2, band interpolation and Boltzmann transport (10 atoms, 7 bands, 836 irreducible k-points): 34 s on 4 vCPUs (AMD EPYC).", "BoltzTraP2, band interpolation and search for valleys (10 atoms, 7 bands, 836 irreducible k-points): 28 s on 4 vCPUs (AMD EPYC).", "Together these used 50 vCPU-minutes."]}}